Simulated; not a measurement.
{"formula": "BAs", "space_group": "F-43m", "property": "point defect", "of": {"defect": "As on B's site"}, "method": {"name": "HSE06 supercell at one k-point, with the atoms relaxed from where r²SCAN left them after a search in PBEsol, and corrected for its size, with r²SCAN's changes of energy in a larger supercell of 128 atoms", "program": "VASP 6.6.1, with our DFT code for the band gap and the permittivities, our DFT code for the step to the valence-band top, and pydefect 0.10.1 for the correction", "known_error": "This sort of defect wasn't checked systematically, but donors' levels deeper than 0.1 eV were 0.3 eV from measured ones on average, and anion vacancies' 0.5 eV; those tests had no larger supercell and no relaxation in the hybrid. Any check of this hybrid's levels against measurement, here or in the notes, used r²SCAN's step from the supercell's highest filled level to the valence-band top. None was repeated with the hybrid's own step, which is used here. That step is calculated in our DFT code, and is taken to be the same in VASP."}, "notes": ["Charges from +2 to 0 were calculated, in a supercell of 54 atoms whose images lie 10.1 Å apart. There, at one mean-value k-point, away from Γ, VASP relaxed nine defect structures with PBEsol, and then, with r²SCAN, the best at each charge that the defect held. A relaxation stops, often at its first step in the second functional, once it is predicted to gain under 4 meV more in the first or 8 meV in the second, and that gain is counted. One that runs out of steps may have up to 50 meV left. The size correction (after Kumagai and Oba) uses a static permittivity of 9.4.", "Only the nearest neighbours are listed, so longer bonds may be left out.", "The remaining notes are on the crystal's structure and ground state.", "The gap in r²SCAN is typically 20 to 30% too narrow, by our tests."], "caution": "Some of these results are doubtful; see the notes after them.", "values": {"host_band_gap_eV": 1.83, "stable_charges": [2, 1, 0], "further_charges_may_be_stable": true, "transition_levels": [{"charges": "+2/+1", "above_valence_band_eV": 0.79, "below_conduction_band_eV": 1.04}, {"charges": "+1/0", "above_valence_band_eV": 1.29, "below_conduction_band_eV": 0.54}], "capture_of_a_carrier": {"charge_before": 2, "captures": "electron", "zero_phonon_line_eV": 1.04, "relaxation_energy_eV": 0.11, "mean_phonon_energy_meV": 45, "huang_rhys_factor": null, "classical_barrier_to_nonradiative_capture_eV": null, "emission_peak_if_radiative_eV": 0.93, "emission_width_at_300_K_eV": 0.2}}, "structure": {"cell": {"a": 4.784}, "sites": [["B", "4a", 0, 0, 0], ["As", "4c", 0.25, 0.25, 0.25]], "relaxed_in": "r²SCAN", "starting_structure": "a measured one from the Crystallography Open Database"}, "ground_state": {"method": "r²SCAN", "program": "our DFT code", "energy_above_hull_meV_per_atom": 19, "magnetic_order": "none"}, "notes_on_the_results": {"notes": ["VASP then relaxed the perfect cell and three of the defect's structures in HSE06, on the same lattice. The perfect cell's atoms hardly moved. The valence-band top is the perfect cell's highest level, moved by HSE06's own step from its k-point to the true top, and the gap of 1.8 eV is HSE06's by our DFT code. The step from the perfect cell's highest filled level to the valence-band top is 0.38 eV, by two HSE06 runs in our DFT code on r²SCAN's structures: the perfect supercell at its one k-point, and the crystal's own cell on a k-mesh. Having only one k-point shifts that level, usually downwards through the exact exchange, and counting the step from it cancels that error.", "With r²SCAN, VASP also relaxed the states that are stable or nearly so in a larger supercell, of 128 atoms whose images lie 13.5 Å apart, and corrected them likewise. That changed their energies by −0.05 eV at +2, −0.12 eV at +1 and −0.21 eV at 0. HSE06 wasn't run in that cell, and its energies at those charges are given the same changes.", "As the Fermi level rises through the gap, the defect's charge goes from +2 to +1, then 0. (+2/+1) lies 0.79 eV above the valence-band top and 1.04 eV below the conduction-band bottom. (+1/0) lies 1.29 eV above the valence-band top and 0.54 eV below the conduction-band bottom. No negative state was found to be stable in the gap.", "Counting from the valence-band top, the study from r²SCAN's energies, in the same gap, has (+2/+1) at 0.74 eV; (+1/0) at 1.25 eV.", "At a charge of +2, it has 4 As at 2.33 Å, where B had 4 As at 2.07 Å. At a charge of +1, with one unpaired electron and 64% of the atoms' spin on three As, it has 4 As at 2.36 Å, where B had 4 As at 2.07 Å. At a charge of 0, it has 4 As at 2.38 Å, where B had 4 As at 2.07 Å.", "The defect's own relaxation in HSE06 gained 0.00 eV at +2, 0.01 eV at +1 and 0.01 eV at 0.", "At a charge of +2 the defect can capture an electron from the conduction-band bottom, which frees 1.04 eV. The atoms then move, by 1.4 amu^½ Å in mass-weighted distance, and give 0.11 eV to phonons, so the emission peaks at 0.93 eV. By the forces that set off that motion, the phonons' mean energy is 45 meV. That makes the band 0.17 eV wide at half its height in the cold, and 0.20 eV at 300 K. The classical barrier to capture and the Huang–Rhys factor are too sensitive to the small forces that were left on the initial structure to be given. Any error in HSE06's gap passes into these energies. Stiff modes rule the phonons' mean energy, so a Huang–Rhys factor made from it would be a lower bound. In our one test, HSE06 put the emission of C in GaN 0.6 eV too low.", "No run was made at a negative charge, since the search stops where PBEsol shows no level of the defect's own for more electrons, so such a state isn't ruled out."]}, "run_times": {"this_property": ["Our DFT code, r²SCAN single point (2 atoms, 7×7×7 k-mesh): 3 s on 4 vCPUs (AMD EPYC).", "Our DFT code, HSE06 single point with band energies (2 atoms, 8×8×8 k-mesh, bands at 2 k-points): 8 s on 16 vCPUs (AMD EPYC).", "Our DFT code, r²SCAN single point with band energies (2 atoms, 9×9×9 k-mesh, bands at 4 k-points): 4 s on 4 vCPUs (AMD EPYC).", "Our DFT code, r²SCAN DFPT Γ-point phonons, permittivity and Born charges with their ground state (2 atoms, 7×7×7 k-mesh, 7×7×7 k-mesh for the density and further k-points of its own for the field's response): 9 s on 4 vCPUs (AMD EPYC).", "pydefect, finite-size charge corrections, 11 runs: 2 to 3 s each on 4 vCPUs, summing to 23 s.", "Our DFT code, HSE06 single point of the perfect supercell for the step to the valence-band top (54 atoms, 1 k-point): 2.2 min on 16 vCPUs (Intel Xeon).", "Our DFT code, HSE06 single point with band edges for the step to the valence-band top (2 atoms, 891 k-points): 61 s on 16 vCPUs (Intel Xeon).", "Its runs, timed or not, include those on the perfect crystal, and the semilocal search for the defect's structures."]}}